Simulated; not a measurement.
{"formula": "CaGe2O5", "space_group": "Pbam", "property": "point defect", "of": {"defect": "Sm on Ca's site"}, "method": {"name": "HSE06 supercell at one k-point, with the atoms held where r²SCAN left them after a search in PBEsol, and corrected for its size, with the 4f electrons of Sm held in the core, as many as Sm³⁺ has", "program": "VASP 6.6.1, with our DFT code for the band gap and the permittivities, and pydefect 0.10.1 for the correction", "known_error": "This sort of defect wasn't checked systematically, but donors' levels deeper than 0.1 eV were 0.3 eV from measured ones on average, and anion vacancies' 0.5 eV; any level at which the 4f shell of Sm gains or loses an electron is missing, and so is any charge that needs one."}, "notes": ["Charges from +1 to −1 were calculated, in a supercell of 128 atoms whose images lie 11.4 Å apart. There, at one mean-value k-point, away from Γ, VASP relaxed eight defect structures with PBEsol, and then, with r²SCAN, the best at each charge that the defect held. A relaxation stops, often at its first step in the second functional, once it is predicted to gain under 4 meV more in the first or 8 meV in the second, and that gain is counted. One that runs out of steps may have up to 50 meV left. The size correction (after Kumagai and Oba) uses a static permittivity of 9.2 to 10.8 by axis.", "Only the nearest neighbours are listed, so longer bonds may be left out.", "The remaining notes are on the crystal's structure and ground state.", "The measured crystal that matches it was made under high pressure, and may be only metastable at normal pressure.", "The gap in r²SCAN is typically 20 to 30% too narrow, by our tests."], "caution": "Some of these results are doubtful; see the notes after them.", "values": {"host_band_gap_eV": 4.88, "stable_charges": [1, 0], "transition_levels": [{"charges": "+1/0", "above_valence_band_eV": 4.83, "below_conduction_band_eV": 0.04, "kind": "shallow donor"}]}, "structure": {"cell": {"a": 7.314, "b": 8.294, "c": 5.722}, "sites": [["Ca", "4g", 0.1352, 0.3337, 0], ["Ge", "4e", 0, 0, 0.2466], ["Ge", "4h", 0.1086, 0.6458, 0.5], ["O", "4f", 0, 0.5, 0.2918], ["O", "4g", 0.1573, 0.0552, 0], ["O", "4h", 0.1567, 0.0719, 0.5], ["O", "8i", 0.1057, 0.7926, 0.2602]], "relaxed_in": "r²SCAN", "starting_structure": "a measured one from the Crystallography Open Database"}, "ground_state": {"method": "r²SCAN", "program": "our DFT code", "energy_above_hull_meV_per_atom": 0, "magnetic_order": "none"}, "notes_on_the_results": {"notes": ["VASP then ran HSE06 on two of the defect's structures and on the perfect cell, with the atoms held. Those are the states that were stable in r²SCAN or might become so, and the hybrid hasn't tested any other charge. The valence-band top is the perfect cell's highest level, moved by r²SCAN's step from its k-point to the true top, and the gap of 4.9 eV is HSE06's by our DFT code.", "As the Fermi level rises through the gap, the defect's charge goes from +1 to 0. (+1/0) is shallow: no deeper state of its electron was found, and a hydrogen-like model with a calculated band mass of 0.33 free-electron masses binds it by roughly 0.044 eV. No negative state was found to be stable in the gap.", "Counting from the valence-band top, the study from r²SCAN's energies, in the same gap, has (+1/0) shallow, about 0.044 eV from the conduction-band bottom by a hydrogen-like model.", "At a charge of +1, it has 8 O at 2.32 to 2.47 Å, where Ca had 8 O at 2.32 to 2.53 Å.", "In HSE06 some of the charge is in a band at a charge of 0, so that state is left out.", "The 4f electrons of Sm are held in the core, so any band edge, level or trapping that they would bring is left out. At a charge of −1 the extra electrons spread widely from each of the search's usual starting structures that settled in PBEsol, whose conduction band lies too low. So four distorted starting structures were relaxed again at a k-point where that band lies 0.62 eV higher. None gave a settled structure with those electrons localised in the gap. A DX centre isn't ruled out.", "These further numbers aren't settled. A state at a charge of 0 isn't counted, since some of the charge is in a band. If it is counted, then by HSE06's own states, at +1 and 0, (+1/0) lies 0.29 eV inside the conduction band. The energy of so spread an electron depends on the cell. At its one k-point, the perfect crystal's lowest empty level lies 0.55 eV above the conduction-band bottom, and the electron gains up to 0.09 eV by exchange with itself.", "A shallow level's depth isn't the hybrid's own, since the model takes its mass and permittivity from the study in r²SCAN. HSE06 often makes so wide a gap too narrow, by a few tenths of an eV or, in the widest, by over 2 eV, so levels may lie further from one edge or both than is given, and one just inside the true gap may be missed."]}, "run_times": {"this_property": ["Our DFT code, r²SCAN single point (32 atoms, 24 k-points): 15 s on 4 vCPUs (AMD EPYC).", "Our DFT code, HSE06 single point with band energies (32 atoms, 16 k-points, bands at 1 k-point): 75 s on 16 vCPUs (AMD EPYC).", "Our DFT code, r²SCAN single point with band energies (32 atoms, 60 k-points, bands at 4 k-points): 20 s on 4 vCPUs (AMD EPYC).", "Our DFT code, r²SCAN DFPT Γ-point phonons, permittivity and Born charges with their ground state (32 atoms, 24 k-points, further k-points of its own for the field's response): 90 s on 16 vCPUs (AMD EPYC).", "pydefect, finite-size charge corrections, 13 runs: 2 to 4 s each on 4 vCPUs, summing to 36 s.", "Its runs, timed or not, include those on the perfect crystal, and the semilocal search for the defect's structures."]}}